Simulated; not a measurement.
{"formula": "SrCuBi2", "space_group": "I4/mmm", "property": "relaxed structure and formation energy", "method": {"name": "r²SCAN+rVV10", "program": "our DFT code"}, "notes": ["A learned potential took the relaxation's first steps, and DFT finished it. No distortion of lower symmetry was looked for, except any that an order of spins or orbitals brings, so the crystal may be unstable against one.", "The values with spin–orbit coupling rest on a further run, with no atom moved. All the others leave it out. In our tests on six compounds, our DFT code and VASP differed by 0.01 eV per atom on average in the coupling's effect on the formation energy.", "The hull is built from a list of measured and predicted phases of these elements, in the same method. Most of those were relaxed by a learned potential and then loosely by DFT, which in a few left the potential's cell as it was.", "In our tests the cohesive energies of 22 transition metals missed by 0.4 eV per atom on average, and a compound carries its elements' errors in proportion.", "Without spin–orbit coupling, which lowers free atoms of Tl, Pb, Bi and Po, the cohesive energy is too high.", "The states at the Fermi level are averaged over about 0.1 eV.", "A label such as Bi1 counts that element's sites, in the structure's order.", "The formation energy is relative to fcc Sr (ferromagnetic in r²SCAN+rVV10, unlike the real metal; the moments lower that metal by about 8 meV per Sr atom), fcc Cu and rhombohedral Bi.", "Our list of phases has no other structure of this formula, so none was compared."], "structure": {"cell": {"a": 4.58, "c": 21.053}, "sites": [["Sr", "4e", 0, 0, 0.1302], ["Cu", "4d", 0, 0.5, 0.25], ["Bi", "4c", 0, 0.5, 0], ["Bi", "4e", 0, 0, 0.3187]], "relaxed_in": "r²SCAN+rVV10", "before_relaxation": {"source": "a calculated one from the Open Quantum Materials Database", "space_group": "I4/mmm", "cell": {"a": 4.669, "c": 20.905}, "sites": [["Sr", "4e", 0, 0, 0.1312], ["Cu", "4d", 0, 0.5, 0.25], ["Bi", "4c", 0, 0.5, 0], ["Bi", "4e", 0, 0, 0.3213]]}}, "values": {"formation_energy_eV_per_atom": -0.454, "energy_above_hull_meV_per_atom": 91, "cohesive_energy_eV_per_atom": 3.25, "band_gap_eV": 0.0, "states_at_fermi_level_per_eV_per_atom": 0.46, "unenhanced_sommerfeld_coefficient_mJ_per_K2_per_mol_of_atoms": 1.08, "density_g_per_cm3": 8.56, "volume_Å3_per_atom": 27.6, "magnetic_order": "none", "formation_energy_with_spin_orbit_eV_per_atom": -0.467, "band_gap_with_spin_orbit_eV": 0.0, "states_at_fermi_level_with_spin_orbit_per_eV_per_atom": 0.42, "dimensions_of_bonding": 3, "is_polar": false, "nearest_neighbours_Å": {"Cu–Bi": 2.71, "Bi–Bi": 3.24, "Sr–Cu": 3.41}, "neighbours": {"Sr": "4 Cu at 3.41 Å and 8 Bi (4 at 3.41 and 4 at 3.57 Å) [1 more Bi at 3.97 Å]", "Cu": "4 Bi at 2.71 Å, 4 Cu at 3.24 Å and 4 Sr at 3.41 Å", "Bi1": "4 Bi at 3.24 Å and 4 Sr at 3.57 Å", "Bi2": "4 Cu at 2.71 Å and 4 Sr at 3.41 Å [1 more Sr at 3.97 Å]"}, "lowest_mixture_of_other_formulas": [{"formula": "SrBi2", "space_group": "P2_1/m", "share_of_atoms": 0.75, "formation_energy_eV_per_atom": -0.726, "structure_is_by_analogy": true}, {"formula": "Cu", "share_of_atoms": 0.25}], "energy_above_that_mixture_meV_per_atom": 91}, "notes_on_the_results": {"notes": ["No moments survive from a start with parallel spins."], "on_the_method": {"known_error": "On compounds with a large volume per atom in our tests, it missed measured formation enthalpies by 0.06 eV per atom and volumes by 1.7% on average. Its competing phases and elements may have used any of our builds. Put on one zero, their energies agreed within 0.13 meV per atom in nine of ten, but about one magnetic run in fifty ended in another state."}}, "run_times": {"relaxation_and_ground_state": ["The learned potential PET-MAD, first guess at the structure, which DFT may not use (8 atoms): 13 s on 4 vCPUs (AMD EPYC).", "Our DFT code, r²SCAN+rVV10 single point, 4 runs (8 atoms): from 10 s (144 k-points, light settings) to 28 s (512 k-points) on 4 vCPUs (Intel Xeon), summing to 67 s.", "Our DFT code, r²SCAN+rVV10 relaxation (8 atoms, 243 k-points, 6 steps): 10 s on 16 vCPUs (Intel Xeon).", "Our DFT code, r²SCAN+rVV10 single point with band energies (8 atoms, 243 k-points, bands at 127 k-points): 9 s on 16 vCPUs (Intel Xeon).", "Our DFT code, r²SCAN+rVV10 single point with density of states (8 atoms, 147 k-points, 1,176-point k-mesh for the density of states): 10 s on 16 vCPUs (Intel Xeon).", "Our DFT code, r²SCAN+rVV10+SOC single point with density of states (8 atoms, 147 k-points, 1,176-point k-mesh for the density of states): 26 s on 16 vCPUs (Intel Xeon).", "Together these used 20 vCPU-minutes."]}}